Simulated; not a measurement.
{"formula": "C10H16O4", "space_group": "P2_1", "property": "refractive index and optical absorption", "method": {"name": "r²SCAN+rVV10 by independent particles, moved to HSE06's gap, without excitons, local fields, phonons or spin–orbit coupling", "program": "dft", "known_error": "In our tests on three crystals of molecules or rare-gas atoms the refractive index was 6 to 9% too high, partly because their relaxed cells are denser than the measured ones."}, "notes": ["The onsets rest on HSE06's gap, which is too narrow in such crystals, and leave out excitons, which lower a real edge and so take back much of that error, or reverse it. In our two tests, that gap lay 0.3 and 0.4 eV above the measured edge of absorption.", "Coordinates of k are in the reciprocal axes of the conventional cell.", "The remaining notes are on the crystal's structure and ground state.", "In a crystal of molecules, the gap in r²SCAN+rVV10 was typically 35 to 45% narrower than by G₀W₀ in our tests."], "caution": "Some of these results are doubtful; see the notes after them.", "values": {"refractive_index_at_long_wavelengths": 1.59, "electronic_permittivity": 2.52, "refractive_index_at_589_nm": 1.6, "refractive_index_at_589_nm_by_polarisation": {"at 44° from c": 1.57, "at 21° from a": 1.61, "along b": 1.62}, "birefringence_at_long_wavelengths": 0.049, "birefringence_at_589_nm": 0.052, "abbe_number": 71, "onset_of_direct_absorption_at_1_per_μm_eV": 6.08, "onset_above_band_gap_eV": 0.11, "onset_of_direct_absorption_at_10_per_μm_eV": 7.35, "direct_absorption_at_589_nm_per_μm": 0, "efficiency_of_an_ideal_solar_cell_0.5_μm_thick_by_direct_absorption_percent": 0.0}, "structure": {"cell": {"a": 5.599, "b": 14.617, "c": 6.289, "beta": 112.43}, "sites": [["C", "2a", 0.0034, 0, 0.5063], ["C", "2a", 0.0928, 0.2295, 0.2053], ["C", "2a", 0.1095, 0.3227, 0.0987], ["C", "2a", 0.1674, 0.9532, 0.3999], ["C", "2a", 0.1891, 0.8257, 0.0243], ["C", "2a", 0.2077, 0.7293, 0.9251], ["C", "2a", 0.2616, 0.7105, 0.3211], ["C", "2a", 0.2867, 0.5657, 0.0977], ["C", "2a", 0.2893, 0.8123, 0.2858], ["C", "2a", 0.3388, 0.6675, 0.1355], ["H", "2a", -0.0016, 0.0732, 0.474], ["H", "2a", 0.09, 0.9896, 0.6924], ["H", "2a", 0.0606, 0.6948, 0.2908], ["H", "2a", 0.0821, 0.5497, 0.044], ["H", "2a", 0.1468, 0.2318, 0.3917], ["H", "2a", 0.1913, 0.4715, 0.5567], ["H", "2a", 0.1955, 0.3775, 0.2219], ["H", "2a", 0.2105, 0.3189, 0.9806], ["H", "2a", 0.2591, 0.1059, 0.2399], ["H", "2a", 0.2849, 0.8822, 0.976], ["H", "2a", 0.3106, 0.7254, 0.809], ["H", "2a", 0.3547, 0.5411, -0.0339], ["H", "2a", 0.3368, 0.1707, 0.9168], ["H", "2a", 0.3847, 0.6868, 0.4925], ["H", "2a", 0.3935, 0.5297, 0.2578], ["H", "2a", 0.49, 0.8344, 0.3664], ["O", "2a", 0.141, 0.8629, 0.3938], ["O", "2a", 0.243, 0.1622, 0.151], ["O", "2a", 0.3149, 0.9924, 0.3284], ["O", "2a", 0.3875, 0.1827, 0.7866]], "relaxed_in": "r²SCAN+rVV10", "starting_structure": "a measured one from the Crystallography Open Database"}, "ground_state": {"method": "r²SCAN+rVV10", "program": "dft", "energy_above_hull_meV_per_atom": 163, "magnetic_order": "none"}, "notes_on_the_results": {"notes": ["Every transition is moved up by 1.29 eV, which makes the least direct gap 6.03 eV, as in HSE06. The band gap in HSE06 is 5.97 eV, and without phonons nothing is absorbed between the two.", "The transition across r²SCAN+rVV10's least direct gap, at the zone-boundary point k = (0.5, 0, −0.5), is weak: its Kane energy 2|p|²/m is 0.03 eV, as a mean over polarisations. That is summed over the 2 transitions within about 0.03 eV of the lowest. No transition at that point up to 3.0 eV higher has a mean Kane energy of 1 eV.", "Some polarisation reaches 1 per μm at 6.05 eV, but from 6.41 to 6.57 eV none does, and only at 7.07 eV do they all. The first polarisation lies along b and the last at 11° from a, 90° apart. In between, the strongest absorption falls back to 0.05 per μm, at 6.52 eV.", "Up to 13 eV, the mean ε₂, smoothed by 0.1 eV, has peaks of 0.78 at 8.1 eV and 0.88 at 8.7 eV.", "A weaker band lies below the main absorption, and the onset at 1 per μm may be either's.", "The remaining notes are on the crystal's structure and ground state.", "Its volume ends 7% smaller than in the measured structure from which it began. The calculation leaves out thermal and zero-point expansion."]}, "run_times": {"this_property": ["HSE06 single point with band energies (60 atoms, 12 k-points, bands at 7 k-points): 46 s on 16 vCPUs (Intel Xeon).", "r²SCAN+rVV10 single point with independent-particle optics (60 atoms, 48 k-points, 208 bands, k·p interpolation between the k-points): 27 s on 16 vCPUs (AMD EPYC).", "r²SCAN+rVV10 single point with independent-particle optics (60 atoms, 48 k-points, 1 k-point for the optics, 90 empty bands): 39 s on 16 vCPUs (Intel Xeon).", "Together these used 30 vCPU-minutes."]}}